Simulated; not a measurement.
{"what": "Modifying a surface, as before an etch: added HF, on Si(110), with one H on each top Si atom", "coverage": "2 HF molecules in the cell, which is 1.6 per nm², or 1/3 for each (1×1) cell of the unreconstructed face", "series": "The coverage changes, through 1, 2, 3, 4 and 6 in the cell.", "method": "Plane-wave PAW DFT in our DFT code, with a smooth cutoff centred on 570 eV, a Γ-centred 3×3 mesh, a dipole correction, and Gaussian smearing of 0.02 eV, extrapolated to zero. Slabs and gases were relaxed in r²SCAN+rVV10. RPBE, rev-vdW-DF2 and HSE06 are single points on the r²SCAN+rVV10 structures and lattice, and of those only rev-vdW-DF2 has dispersion. The cell keeps the untreated lattice, so a modified layer can be strained. Energies have no zero-point, thermal or spin–orbit terms, and none is a barrier. Each slab's energy had a search for lower electronic states, spin-polarised ones included (a lighter one in HSE06). Each gas is the lowest of a few shapes, in each functional's own lowest spin, which needn't be the measured ground state.", "starting_surface": "H₂₄Si₆₀, over 125.4 Å². The slab was cut from the bulk crystal, with 5 atomic layers and an H-capped back. The lowest layer and its H are held.", "search": "Basin hopping with short anneals, on the learned potentials PET-MAD-XS and PET-MAD-S (1.6), which have no spin, tried 5,118 structures, with the added atoms on the surface, in its bonds and beneath it. From the lowest, 200 more were tried on another learned potential. The lowest structures on like materials and with other added elements were also tried here, first on a learned potential. The structure shown was missed by this coverage's own search, and made from the lowest with another element in the added one's place. The surface's own atoms could move, but none was added or lost. A structure didn't count if a molecule had come off (but for a hydride that hydrogen bonds hold), if two like added atoms had bonded, if one lay among the held atoms, or if it stood over 6 Å above the starting top. DFT calculated 21 of them and relaxed 15, with PET-MAD-S choosing the optimiser's steps. The lowest in this cell needn't be the real surface's form, nor one that it can reach.", "known_errors": "This kind's check against measurements passed for structures, and missed for energies and levels. In r²SCAN+rVV10, 25 bond lengths of adatoms on metals, Si and Ge were off by a mean 1.3% (0.03 Å), and the commonest site was right in all 30 layers, though for I on Ni(100) the lowest structure was a rebuilt one, and not the measured overlayer. It overbound H, O, Cl and I on metals by a mean 12% of the bond to the free atom (0.41 eV in 14 cases, against a mark of 8%), and by 28% in the four with a halogen. On those 14, rev-vdW-DF2 erred by 12% and RPBE by 5%. They take the lowest calculated coverage, which can be below the measured one. In r²SCAN+rVV10, eight changes of a work function, ionisation energy or electron affinity were off by a mean 38% (0.51 eV, against a mark of 25%), and 11 of 12 measured signs were right. The largest error was 87% (2.6 eV), for O on diamond, where the search found a rebuilt layer that the real surface needn't have. No binding energy was checked on a semiconductor. Against nine measured enthalpies of reactions among main-group gases, the bare electronic energies were off by a mean 2% (0.16 eV) in r²SCAN+rVV10, 8% in RPBE, 5% in rev-vdW-DF2 and 2% in HSE06. Against four of tungsten's fluorides, which also lack spin–orbit coupling, r²SCAN+rVV10 overbound by a mean 7% (0.9 eV). Removal energies haven't been checked against measurements, and aren't etch rates. They can jump by several eV between coverages, with how well the hole heals. Of about 1,600 whose remaining atoms another calculation also reached, a fifth were over 10% lower with the rest in its lowest known form. RPBE's removal energies can be far below the others'. In one test each on Si, TiN and HfO₂, relaxing the slabs in RPBE at its own volume raised them by 1, 5 and 19% (up to 0.65 eV), which closed under a fifth of that difference. A second search, twice as hard and from another seed, ended over 0.05 eV a cell above or below the first in 3 of 78 plain overlayers, and in 33 of 76 rebuilt layers. Those 33 differed by a median 3% of the mean reaction energy (0.04 eV), and four by over 10%. On the same structures and one k-point, VASP differed from our DFT code by a mean 0.7% in both 173 reaction energies (0.01 eV) and 100 removal energies (0.03 eV). Lower structures can still have been missed. A rebuilt layer's shift of levels depends on the structure that its search ended in, which all the methods share. In 76 such layers a second search moved it by a mean 22% (0.24 eV) in r²SCAN+rVV10, and by up to 2 eV, with a change of sign. It moved 78 plain overlayers' shifts by a mean 4%, and seven of those by 0.05 to 0.5 eV.", "lowest_structure_in_r²SCAN+rVV10": "Back bonds broken in the cell: 3. Added atoms that lie beneath a neighbour: 0. Atoms other than H, N, O, S and halogens that lie over 1.2 Å from the starting places that they best match: 1 Si (up to 4.8 Å; 1 lifted by over 1.5 Å, and at most 2.1). Still whole: 0 of the 2 HF. New bonds among the surface's own atoms: 1 Si–Si.", "reaction_energies_eV (negative is downhill)": [{"reaction": "HF(g) → HF(surface, split or whole)", "mean_from_the_starting_surface": {"r²SCAN+rVV10": -1.09, "RPBE": -0.7, "rev-vdW-DF2": -0.98, "HSE06": -0.87}, "methods_on_its_sign": "they agree", "mean_from_1_to_2_in_the_cell": {"r²SCAN+rVV10": -1.46, "RPBE": -0.99, "rev-vdW-DF2": -1.29, "HSE06": -1.23}}], "taking_off_an_atom": {"about": "The energy to take one atom of the surface into the gas, alone or with ligands from within 5 Å. PET-MAD-S ranked up to 12 unlike atoms that have enough within that reach, mostly with only their own and the nearest others, and DFT relaxed what the easiest of those left behind. That had no further search, so each value is an upper bound on its reaction's energy in this cell. A lone atom was taken from a modified site. Bonds and moves are net changes, since a like atom can drop into the hole. Only these products were tried.", "from_this_surface": [{"leaves_as": "SiHF₂(g)", "its_unpaired_electrons_in_r²SCAN+rVV10": 1, "energy_eV": {"r²SCAN+rVV10": 3.06, "RPBE": 2.49, "rev-vdW-DF2": 3.01, "HSE06": 2.88}, "methods_on_the_sign": "they agree", "bonds_cut": {"Si–Si": 1}, "its_ligands": "It had 3 of its 3 ligands already.", "atoms_tried": 3, "largest_move_of_the_rest_Å": 0.07}, {"leaves_as": "SiF₂(g)", "its_unpaired_electrons_in_r²SCAN+rVV10": 0, "energy_eV": {"r²SCAN+rVV10": 1.83, "RPBE": 1.08, "rev-vdW-DF2": 1.47, "HSE06": 1.47}, "methods_on_the_sign": "they agree", "bonds_cut": {"Si–Si": 1, "Si–H": 1}, "net_bonds_gained_by_the_rest": {"Si–H": 1}, "its_ligands": "It had 2 of its 2 ligands already.", "atoms_tried": 3, "largest_move_of_the_rest_Å": 1.92}], "from_the_starting_surface": [{"leaves_as": "SiH(g)", "its_unpaired_electrons_in_r²SCAN+rVV10": 1, "energy_eV": {"r²SCAN+rVV10": 6.34, "RPBE": 5.36, "rev-vdW-DF2": 5.85, "HSE06": 6.21}, "methods_on_the_sign": "they agree", "bonds_cut": {"Si–Si": 3}, "net_bonds_gained_by_the_rest": {"Si–Si": 2}, "its_ligands": "It had 1 of its 1 ligand already.", "atoms_tried": 2, "largest_move_of_the_rest_Å": 1.29, "doubts": ["Some of these results are doubtful; see the notes after them."], "notes_on_the_results": {"doubts": ["It has little or no gap in r²SCAN+rVV10, and the mesh was chosen for a slab with one."]}}]}, "the_modified_layer": {"about": "All in r²SCAN+rVV10, as means over each group. For the surface's own atoms, two numbers are the values before and after the modification. Bonds are judged by distance. A back bond joins two of the starting surface's atoms, other than H and terminal groups, and counts as broken once it's 25% longer or another atom has gone into it. ICOHP (more negative for a stronger covalent bond, and not a bond energy) and the bond order ICOBI come from our DFT code's own, still provisional projection, and compare only between bonds of the same elements. Bader's charges are left out where their basins are in doubt. Löwdin's depend on the projection, and show only trends.", "added_atoms": [{"atoms": "2 F, bonded to 1 Si", "height_over_those_Å": 0.82, "Bader_charge_e": -0.87, "Löwdin_charge_e": -0.48, "F–Si": {"length_Å": 1.593, "ICOHP_eV": -8.36, "ICOBI": 0.68}}, {"atoms": "2 H, bonded to 1 Si", "height_over_those_Å": 0.5, "Bader_charge_e": -0.67, "Löwdin_charge_e": -0.07, "H–Si": {"length_Å": 1.477, "ICOHP_eV": -6.27, "ICOBI": 0.93}}], "lowest_and_highest_added_atom_over_the_starting_top_Å": [-0.58, 1.69], "mean_distance_to_the_nearest_like_added_atom_Å": {"H": 1.82, "F": 2.55}, "the_surface's_atoms": [{"atoms": "1 lifted Si, bonded to 2 F of the added atoms", "rise_Å": 2.09, "Bader_charge_e": [0.67, 2.25], "change_of_Löwdin_charge_e": 1.22, "back_bonds_an_atom": {"before": 3.0, "kept": 0.0, "broken": 3.0, "new": {"Si": 1.0}}}, {"atoms": "2 Si, bonded to 1 H of the added atoms", "rise_Å": 0.14, "Bader_charge_e": [0.67, 1.36], "change_of_Löwdin_charge_e": 0.12, "back_bonds_an_atom": {"before": 3.0, "kept": 2.0, "broken": 1.0}, "kept_back_bonds": {"to": "Si", "length_Å": [2.346, 2.338], "ICOHP_eV": [-5.56, -5.61], "ICOBI": [0.95, 0.961]}}], "broken_back_bonds_in_the_cell": 3}, "levels_eV": {"about": "The edges are the highest filled and lowest empty levels on the mesh, from the vacuum over the top face. The whole slab's are often states of its untreated back, so the upper half's take only levels with a third or more of their weight above about the starting slab's middle, and can jump by 1 eV or more as a level crosses that share. They are a thin slab's, which may be surface states, and aren't the bulk's ionisation energy or electron affinity.", "edges": {"r²SCAN+rVV10": {"before": {"whole_slab": [-4.82, -3.59], "upper_half": [-4.82, -3.59]}, "after": {"whole_slab": [-5.21, -3.93], "upper_half": [-5.21, -3.93]}}, "HSE06": {"before": {"whole_slab": [-5.05, -3.4], "upper_half": [-5.05, -3.4]}, "after": {"whole_slab": [-5.47, -3.77], "upper_half": [-5.47, -3.77]}}}, "rise_of_the_vacuum_level_over_the_held_atoms'_potential": {"r²SCAN+rVV10": 0.37, "RPBE": 0.35, "rev-vdW-DF2": 0.36, "HSE06": 0.39}}, "other_structures": {"others_that_r²SCAN+rVV10_relaxed_to_within_0.01_to_0.2_eV_a_cell": 3, "some_with_other_sites_or_bonds (which needn't be the next lowest)": [{"r²SCAN+rVV10_energy_above_this_one_eV_a_cell": 0.18, "added_atoms": "2 F bonded to 1 Si; 2 H bonded to 1 Si. Broken bonds of the surface's own: 2."}]}, "structure": {"about": "Relaxed in r²SCAN+rVV10, in Cartesian Å, and without its 48 deepest atoms.", "cell": [[11.531, 0.0, 0.0], [0.0, 10.872, 0.0], [0.0, 0.0, 30.0]], "added": ["F 10.26 6.02 13.78", "F 1.28 6.02 13.78", "H 0.91 9.93 11.52", "H 10.62 9.93 11.51"], "others": ["H 0.00 7.99 13.01", "Si 0.00 6.51 12.96", "H 3.88 6.26 12.11", "H 7.65 6.26 12.11", "H 7.65 0.89 12.09", "H 3.88 0.89 12.09", "H 5.77 8.69 12.09", "H 9.62 3.19 12.08", "H 1.91 3.19 12.08", "H 5.77 3.18 12.08", "H 8.95 8.31 12.03", "H 2.58 8.31 12.03", "Si 2.16 9.32 11.02", "Si 9.37 9.32 11.02", "Si 0.00 5.41 10.89", "Si 3.86 5.41 10.88", "Si 7.68 5.41 10.88", "Si 9.60 4.07 10.88", "Si 1.93 4.07 10.88", "Si 7.66 0.02 10.87", "Si 3.87 0.02 10.87", "Si 5.77 4.05 10.87", "Si 5.77 9.55 10.86", "H 0.00 0.57 10.16", "Si 0.00 6.81 9.00", "Si 1.93 8.15 8.99", "Si 9.60 8.15 8.99", "Si 5.77 8.15 8.97", "Si 3.85 6.78 8.97", "Si 7.68 6.78 8.97", "Si 7.69 1.36 8.95", "Si 5.77 2.70 8.95", "Si 1.93 2.73 8.95", "Si 9.60 2.73 8.95", "Si 3.84 1.36 8.95", "Si 0.00 1.40 8.92"]}, "run_times": ["r²SCAN+rVV10 relaxation of the starting surface in our DFT code, with other functionals' single points (84 atoms): 344 s on 16 vCPUs (AMD EPYC).", "r²SCAN+rVV10 relaxations of a gas in our DFT code, with other functionals' single points, 4 runs (2 to 4 atoms): 368 to 1,851 s each on 8 vCPUs (AMD EPYC, Intel Xeon).", "relaxations with the treatment undone, on the learned potential PET-MAD-S (1.6): 30 s on 16 vCPUs (AMD EPYC).", "r²SCAN+rVV10 relaxations of the surfaces that products leave behind, in our DFT code, with other functionals' single points, 2 runs (82 to 84 atoms): 886 to 1,134 s each on 16 vCPUs (AMD EPYC).", "HSE06 single points in our DFT code, from r²SCAN+rVV10's states (84 atoms): 1,144 s on 32 vCPUs (Intel Xeon).", "a look for atoms to remove, on the learned potential PET-MAD-S (1.6), 2 runs: 26 to 32 s each on 16 vCPUs (Intel Xeon).", "basin hopping on the learned potentials PET-MAD-XS and PET-MAD-S (1.6), 2 runs (88 atoms): 885 to 1,004 s each on 16 vCPUs (AMD EPYC, Intel Xeon).", "random changes to structures, with no calculation: 5 s on 4 vCPUs (Intel Xeon).", "relaxations with a learned potential, and not DFT, 4 runs (88 atoms): 1 to 7 s each on one shared H100.", "r²SCAN+rVV10 relaxations of a coverage's candidates in our DFT code, with other functionals' single points, 2 runs (88 atoms): 1,154 to 4,985 s each on 16 vCPUs (Intel Xeon, Intel Xeon Platinum 8488C).", "HSE06 single points in our DFT code, from r²SCAN+rVV10's states (88 atoms): 68 s on one H100."]}